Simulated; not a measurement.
{"series": "Ions by the loss of OSiMe3 from MH3(OSiMe3), in the gas", "what_changes": "the central atom, M", "about": "These values are gathered from the members' own records, and the series may have further members that aren't given here. A pair of members is compared in the methods that have both. The methods disagree on it if two put it in opposite orders, each by more than any stated margin, and it's otherwise too close to tell if one is within that margin. Signs are counted likewise. A percentage is null where the mean size is within the margin. Agreement between methods doesn't show that they're right.", "quantities": [{"quantity": "the threshold at 0 K of dissociative attachment, with the electron on what is lost, in eV", "methods_and_checks": ["A threshold is the least energy that an electron has to bring for the parts at rest, with no barrier or resonance calculated, and a negative one means that the step gives out energy. Single points in PySCF, in a triple-zeta basis with diffuse functions (quadruple zeta for CCSD(T)), on ωB97X-D3(BJ) structures, with a shared spin–orbit shift and, unless the value is vertical, zero-point energy. A member may never have been made. Each ion has the lowest form that any start reached. Other isomers weren't searched for, and may lie lower. Thresholds of attachment aren't checked against measurements."], "members": [{"member": "e⁻ + SiH3(OSiMe3) → SiH3 + OSiMe3⁻", "ωB97M-V": 2.61, "PBE0-D3(BJ)": 2.5, "r²SCAN-D4": 2.39, "B2GP-PLYP-D3(BJ)": 2.59, "CCSD(T)": 2.51}, {"member": "e⁻ + GeH3(OSiMe3) → GeH3 + OSiMe3⁻", "ωB97M-V": 1.49, "PBE0-D3(BJ)": 1.51, "r²SCAN-D4": 1.4, "B2GP-PLYP-D3(BJ)": 1.58, "CCSD(T)": 1.49}, {"member": "e⁻ + SnH3(OSiMe3) → SnH3 + OSiMe3⁻", "ωB97M-V": 1.13, "PBE0-D3(BJ)": 1.14, "r²SCAN-D4": 1.05, "B2GP-PLYP-D3(BJ)": 1.2, "CCSD(T)": 1.13}], "agreement": {"margin": 0.05, "all methods": {"on_each_member's_sign": {"agree": 3, "disagree": 0}, "on_each_pair's_order": {"agree": 3, "disagree": 0}}, "PBE0-D3(BJ) against ωB97M-V": {"on_each_member's_sign": {"agree": 3, "disagree": 0}, "on_each_pair's_order": {"agree": 3, "disagree": 0}, "mean_difference": -0.0267, "mean_absolute_difference_as_percent_of_the_mean_size": 2.7, "mean_absolute_difference_in_changes_between_members_as_percent_of_their_mean_size": 8.8}, "r²SCAN-D4 against ωB97M-V": {"on_each_member's_sign": {"agree": 3, "disagree": 0}, "on_each_pair's_order": {"agree": 3, "disagree": 0}, "mean_difference": -0.13, "mean_absolute_difference_as_percent_of_the_mean_size": 7.5, "mean_absolute_difference_in_changes_between_members_as_percent_of_their_mean_size": 9.5}, "B2GP-PLYP-D3(BJ) against ωB97M-V": {"on_each_member's_sign": {"agree": 3, "disagree": 0}, "on_each_pair's_order": {"agree": 3, "disagree": 0}, "mean_difference": 0.0467, "mean_absolute_difference_as_percent_of_the_mean_size": 3.4, "mean_absolute_difference_in_changes_between_members_as_percent_of_their_mean_size": 7.4}, "CCSD(T) against ωB97M-V": {"on_each_member's_sign": {"agree": 3, "disagree": 0}, "on_each_pair's_order": {"agree": 3, "disagree": 0}, "mean_difference": -0.0333, "mean_absolute_difference_as_percent_of_the_mean_size": 1.9, "mean_absolute_difference_in_changes_between_members_as_percent_of_their_mean_size": 6.8}}}, {"quantity": "the threshold at 0 K of dissociative ionisation, in eV", "methods_and_checks": ["A threshold is the least energy that an electron has to bring for the parts at rest, with no barrier or resonance calculated, and a negative one means that the step gives out energy. Single points in PySCF, in a triple-zeta basis with diffuse functions (quadruple zeta for CCSD(T)), on ωB97X-D3(BJ) structures, with a shared spin–orbit shift and, unless the value is vertical, zero-point energy. A member may never have been made. Each ion has the lowest form that any start reached. Other isomers weren't searched for, and may lie lower. The check that follows covers only the members that are marked as within it. On 16 measured thresholds of dissociative ionisation (of halomethanes, three hydrides and three carbonyls), ωB97M-V is off by a mean of 0.25 eV (2.1%), which passes the limit of 3% that was set beforehand, as do its trends."], "members": [{"member": "e⁻ + SiH3(OSiMe3) → SiH3⁺ + OSiMe3 + 2 e⁻", "ωB97M-V": 13.48, "PBE0-D3(BJ)": 13.46, "r²SCAN-D4": 13.5, "B2GP-PLYP-D3(BJ)": 13.56, "CCSD(T)": 13.66}, {"member": "e⁻ + GeH3(OSiMe3) → GeH3⁺ + OSiMe3 + 2 e⁻", "ωB97M-V": 12.28, "PBE0-D3(BJ)": 12.26, "r²SCAN-D4": 12.33, "B2GP-PLYP-D3(BJ)": 12.45, "CCSD(T)": 12.51}, {"member": "e⁻ + SnH3(OSiMe3) → SnH3⁺ + OSiMe3 + 2 e⁻", "ωB97M-V": 11.59, "PBE0-D3(BJ)": 11.5, "r²SCAN-D4": 11.56, "B2GP-PLYP-D3(BJ)": 11.73, "CCSD(T)": 11.8}], "agreement": {"margin": 0.05, "all methods": {"on_each_member's_sign": {"agree": 3, "disagree": 0}, "on_each_pair's_order": {"agree": 3, "disagree": 0}}, "PBE0-D3(BJ) against ωB97M-V": {"on_each_member's_sign": {"agree": 3, "disagree": 0}, "on_each_pair's_order": {"agree": 3, "disagree": 0}, "mean_difference": -0.0433, "mean_absolute_difference_as_percent_of_the_mean_size": 0.3, "mean_absolute_difference_in_changes_between_members_as_percent_of_their_mean_size": 3.7}, "r²SCAN-D4 against ωB97M-V": {"on_each_member's_sign": {"agree": 3, "disagree": 0}, "on_each_pair's_order": {"agree": 3, "disagree": 0}, "mean_difference": 0.0133, "mean_absolute_difference_as_percent_of_the_mean_size": 0.3, "mean_absolute_difference_in_changes_between_members_as_percent_of_their_mean_size": 4.2}, "B2GP-PLYP-D3(BJ) against ωB97M-V": {"on_each_member's_sign": {"agree": 3, "disagree": 0}, "on_each_pair's_order": {"agree": 3, "disagree": 0}, "mean_difference": 0.13, "mean_absolute_difference_as_percent_of_the_mean_size": 1.0, "mean_absolute_difference_in_changes_between_members_as_percent_of_their_mean_size": 4.8}, "CCSD(T) against ωB97M-V": {"on_each_member's_sign": {"agree": 3, "disagree": 0}, "on_each_pair's_order": {"agree": 3, "disagree": 0}, "mean_difference": 0.207, "mean_absolute_difference_as_percent_of_the_mean_size": 1.7, "mean_absolute_difference_in_changes_between_members_as_percent_of_their_mean_size": 2.6}}}, {"quantity": "the threshold at 0 K of dissociative attachment, with the electron on what remains, in eV", "methods_and_checks": ["A threshold is the least energy that an electron has to bring for the parts at rest, with no barrier or resonance calculated, and a negative one means that the step gives out energy. Single points in PySCF, in a triple-zeta basis with diffuse functions (quadruple zeta for CCSD(T)), on ωB97X-D3(BJ) structures, with a shared spin–orbit shift and, unless the value is vertical, zero-point energy. A member may never have been made. Each ion has the lowest form that any start reached. Other isomers weren't searched for, and may lie lower. Thresholds of attachment aren't checked against measurements."], "members": [{"member": "e⁻ + SiH3(OSiMe3) → SiH3⁻ + OSiMe3", "ωB97M-V": 4.06, "PBE0-D3(BJ)": 3.92, "r²SCAN-D4": 3.89, "B2GP-PLYP-D3(BJ)": 4.3, "CCSD(T)": 4.19}, {"member": "e⁻ + GeH3(OSiMe3) → GeH3⁻ + OSiMe3", "ωB97M-V": 2.75, "PBE0-D3(BJ)": 2.67, "r²SCAN-D4": 2.59, "B2GP-PLYP-D3(BJ)": 3.02, "CCSD(T)": 2.93}, {"member": "e⁻ + SnH3(OSiMe3) → SnH3⁻ + OSiMe3", "ωB97M-V": 2.17, "PBE0-D3(BJ)": 2.04, "r²SCAN-D4": 1.98, "B2GP-PLYP-D3(BJ)": 2.34, "CCSD(T)": 2.3}], "agreement": {"margin": 0.05, "all methods": {"on_each_member's_sign": {"agree": 3, "disagree": 0}, "on_each_pair's_order": {"agree": 3, "disagree": 0}}, "PBE0-D3(BJ) against ωB97M-V": {"on_each_member's_sign": {"agree": 3, "disagree": 0}, "on_each_pair's_order": {"agree": 3, "disagree": 0}, "mean_difference": -0.117, "mean_absolute_difference_as_percent_of_the_mean_size": 3.9, "mean_absolute_difference_in_changes_between_members_as_percent_of_their_mean_size": 3.2}, "r²SCAN-D4 against ωB97M-V": {"on_each_member's_sign": {"agree": 3, "disagree": 0}, "on_each_pair's_order": {"agree": 3, "disagree": 0}, "mean_difference": -0.173, "mean_absolute_difference_as_percent_of_the_mean_size": 5.8, "mean_absolute_difference_in_changes_between_members_as_percent_of_their_mean_size": 1.6}, "B2GP-PLYP-D3(BJ) against ωB97M-V": {"on_each_member's_sign": {"agree": 3, "disagree": 0}, "on_each_pair's_order": {"agree": 3, "disagree": 0}, "mean_difference": 0.227, "mean_absolute_difference_as_percent_of_the_mean_size": 7.6, "mean_absolute_difference_in_changes_between_members_as_percent_of_their_mean_size": 5.3}, "CCSD(T) against ωB97M-V": {"on_each_member's_sign": {"agree": 3, "disagree": 0}, "on_each_pair's_order": {"agree": 3, "disagree": 0}, "mean_difference": 0.147, "mean_absolute_difference_as_percent_of_the_mean_size": 4.9, "mean_absolute_difference_in_changes_between_members_as_percent_of_their_mean_size": 2.6}}}]}